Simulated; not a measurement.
{"formula": "La3BiS6", "space_group": "R-3", "property": "band gap", "method": {"name": "HSE06, without phonons or spin–orbit coupling, but for the values that name the coupling", "program": "dft", "known_error": "In our tests on 56 compounds of Tl, Pb or Bi, HSE06 without spin–orbit coupling missed the measured gap by 0.5 eV on average, and was usually too wide."}, "notes": ["The change that spin–orbit coupling makes to the gap is from HSE06 made self-consistent with it.", "In our tests on 16 gaps under 4 eV, HSE06 with the coupling was 0.2 eV narrower than measured on average, and it can be 1 eV narrower in an ionic crystal.", "Coordinates of k are in the reciprocal axes of the conventional cell."], "structure": {"cell": {"a": 11.995, "c": 14.15}, "sites": [["La", "18f", 0.0471, 0.2689, 0.2036], ["Bi", "3a", 0, 0, 0], ["Bi", "3b", 0, 0, 0.5], ["S", "18f", 0.0222, 0.2124, 0.4009], ["S", "18f", 0.031, 0.1912, 0.876]], "relaxed_in": "r²SCAN+rVV10", "starting_structure": "a calculated one from the Alexandria database"}, "values": {"band_gap_eV": 3.07, "gap_type": "indirect", "valence_top_at": "zone-boundary point k = (0.5, 0.5, 0)", "conduction_bottom_at": "Γ", "least_direct_gap_eV": 3.21, "least_direct_gap_at": "zone-boundary point k = (0.5, 0.5, 0)", "band_gap_with_spin_orbit_eV": 2.33, "least_direct_gap_with_spin_orbit_eV": 2.5}, "ground_state": {"method": "r²SCAN+rVV10", "program": "dft", "energy_above_hull_meV_per_atom": 78, "band_gap_eV": 2.59, "band_gap_with_spin_orbit_eV": 1.96, "magnetic_order": "none"}, "run_times": {"this_property": ["HSE06 single point with band energies (20 atoms, 3×3×3 k-mesh, bands at 3 k-points): 47 s on 16 vCPUs (AMD EPYC).", "HSE06 single point (20 atoms, 2×2×2 k-mesh): 14 s on 16 vCPUs (AMD EPYC).", "HSE06+SOC single point (20 atoms, 2×2×2 k-mesh): 61 s on 16 vCPUs (AMD EPYC).", "Together these used 33 vCPU-minutes."]}}